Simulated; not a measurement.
{"material": "monolayer HfSe₂ on MoSi₂(110)", "family": "contacts to monolayer semiconductors", "design": {"channel": "HfSe2", "contact": "MoSi2", "face": null}, "system": "monolayer HfSe₂ on MoSi₂(110)", "channel": "HfSe₂", "contact": "MoSi₂", "contact_structure": "C11b", "contact_face": "(110)", "method": "One unstrained sheet on a slab of the contact, relaxed in r²SCAN+rVV10 by our DFT code, with 0.1 eV of Gaussian smearing, from a structure that the learned potential PET-MAD had chosen and relaxed. The free sheet's HSE06 band edges, with spin–orbit shifts from r²SCAN in VASP, are placed by the electrostatic potential at the sheet's innermost atoms. The values are the cells' weighted mean.", "check_against_measurements": {"summary": "Against published spectra of 18 monolayers on clean conductors (such as those of Bruix et al.), hole barriers were 0.20 eV off (root mean square, and 0.64 at worst), and the change from one channel to another 0.13 eV off, while three monolayer transistors' electron barriers (Xing et al. and Liu et al.) were 0.16 to 0.63 eV under the calculated ones. The change from one contact to another is much less sure: in those spectra it was 0.23 eV off, no better than predicting no change (0.20), and in devices, mostly of thicker flakes that were calculated as one sheet, it was 0.34 eV off against 0.42, a gain that rests on one laboratory's series, with only 5 of 14 large calculated changes measured at half their size or more. One more measured contact gave no result, as its relaxation didn't settle. A later comparison, with one spectrum each of MoSSe, WSSe, PtTe₂, phosphorene, arsenene and PbI₂ (such as that of Sakano et al.), was worse: their hole barriers were 0.38 eV off (0.73 for phosphorene), and a change of channel 0.41 eV, against 0.73 for predicting none. Beyond those, only the dichalcogenides of Mo and W, PtSe₂, InSe and GaSe were compared. The other properties, the metallic compounds and most of the other contacts weren't.", "properties": {"electron barrier": {"bar": "missed, with an error of 0.23 eV in a change of contact in spectra, against 0.20 for predicting no change, though it met the bar in devices and, over all the spectra, for a change of channel", "least_change_taken_as_resolved": "0.45 eV"}, "hole barrier": {"bar": "missed, with an error of 0.23 eV in a change of contact in spectra, against 0.20 for predicting no change, though it met the bar in devices and, over all the spectra, for a change of channel", "least_change_taken_as_resolved": "0.45 eV"}}, "failed": {"a barrier's change between two contacts, against spectra": "an error in a change of 0.23 eV, against a bar of 0.40 and 0.20 for predicting no change, though it beat that against devices"}}, "limits": "This is an ideal, clean and static contact to an undoped sheet, unlike a metal that is evaporated straight onto one. The free sheet's edges are moved rigidly, which leaves out the contact's screening of the gap and the mixing of their states. Barriers read from transistors can be far lower. Only pure Fe, Co and Ni have spin, and no charge density wave is looked for, though a contact's free top layer can relax into one. The sheet can shift one thin slab's work function by up to about 0.3 eV.", "caution": "Some of these results are doubtful; see the notes after them.", "definitions": "The electron barrier is the sheet's conduction edge less the Fermi level, and the hole barrier the Fermi level less its valence edge. The spacing is between the two facing planes of atoms. The work of separation parts the two without letting either relax.", "free_sheet": {"structure": "1T", "lattice_A": [3.754, 3.754], "ionisation_energy_eV": 5.908, "electron_affinity_eV": 4.772}, "values": {"electron_barrier_eV": 0.221, "hole_barrier_eV": 0.915, "work_function_of_slab_underside_eV": 4.139, "vacuum_level_change_on_adding_sheet_eV": 0.706, "rigid_work_of_separation_J_per_m2": 0.722, "spacing_between_outer_planes_A": 2.859}, "cells": [{"contact_thickness": "4 planes", "contact_strains": [0.0007, -0.0018], "area_A2": 158.7, "weight": 0.5, "values": {"electron_barrier_eV": 0.221, "hole_barrier_eV": 0.915, "work_function_of_slab_underside_eV": 4.159, "vacuum_level_change_on_adding_sheet_eV": 0.69, "rigid_work_of_separation_J_per_m2": 0.706, "spacing_between_outer_planes_A": 2.873}, "largest_force_eV_per_A": 0.018, "structure_from_learned_potential": {"cell_A": [[-9.386, -9.754, 0.0], [3.754, -13.006, 0.0], [0.0, 0.0, 26.792]], "symbols": ["Hf", "Se", "Se", "Hf", "Se", "Se", "Hf", "Se", "Se", "Hf", "Se", "Se", "Hf", "Se", "Se", "Hf", "Se", "Se", "Hf", "Se", "Se", "Hf", "Se", "Se", "Hf", "Se", "Se", "Hf", "Se", "Se", "Hf", "Se", "Se", "Hf", "Se", "Se", "Hf", "Se", "Se", "Mo", "Mo", "Mo", "Mo", "Mo", "Mo", "Mo", "Mo", "Mo", "Si", "Si", "Si", "Si", "Si", "Si", "Si", "Si", "Si", "Si", "Si", "Si", "Si", "Si", "Si", "Si", "Si", "Si", "Mo", "Mo", "Mo", "Mo", "Mo", "Mo", "Mo", "Mo", "Mo", "Si", "Si", "Si", "Si", "Si", "Si", "Si", "Si", "Si", "Si", "Si", "Si", "Si", "Si", "Si", "Si", "Si", "Si", "Mo", "Mo", "Mo", "Mo", "Mo", "Mo", "Mo", "Mo", "Mo", "Si", "Si", "Si", "Si", "Si", "Si", "Si", "Si", "Si", "Si", "Si", "Si", "Si", "Si", "Si", "Si", "Si", "Si", "Mo", "Mo", "Mo", "Mo", "Mo", "Mo", "Mo", "Mo", "Mo", "Si", "Si", "Si", "Si", "Si", "Si", "Si", "Si", "Si", "Si", "Si", "Si", "Si", "Si", "Si", "Si", "Si", "Si"], "positions_A": [[-3.57, -21.654, 18.23], [-3.455, -19.462, 19.741], [-1.799, -20.469, 16.465], [-5.386, -18.446, 18.248], [-5.469, -16.261, 19.761], [-3.601, -17.272, 16.654], [-7.234, -15.22, 18.069], [-7.313, -13.094, 19.716], [-5.334, -14.078, 16.64], [-1.668, -18.324, 18.09], [-1.604, -16.259, 19.758], [0.255, -17.161, 16.436], [-3.532, -15.157, 18.291], [-3.542, -12.946, 19.778], [-1.679, -14.122, 16.652], [-5.456, -11.93, 18.235], [-5.364, -9.686, 19.688], [-3.693, -10.83, 16.491], [0.233, -15.096, 18.211], [0.15, -12.938, 19.738], [2.143, -14.034, 16.648], [-1.738, -11.927, 18.11], [-1.733, -9.682, 19.532], [0.162, -10.966, 16.488], [-3.637, -8.605, 17.995], [-3.476, -6.44, 19.498], [-1.692, -7.575, 16.373], [2.087, -11.925, 18.23], [1.998, -9.708, 19.689], [3.966, -10.855, 16.677], [0.191, -8.737, 18.0], [0.186, -6.534, 19.49], [2.174, -7.726, 16.466], [-1.605, -5.35, 17.944], [-1.638, -3.318, 19.646], [0.375, -4.273, 16.421], [0.25, -2.14, 18.206], [0.209, 0.006, 19.792], [2.08, -1.055, 16.671], [-3.763, -15.166, 13.678], [-4.964, -10.847, 13.714], [-6.236, -6.543, 13.718], [-0.592, -11.892, 13.717], [-1.874, -7.588, 13.727], [-3.157, -3.292, 13.726], [2.496, -8.626, 13.724], [1.205, -4.327, 13.736], [-0.008, -0.006, 13.666], [-4.372, -17.736, 13.757], [-5.661, -13.367, 13.738], [-6.887, -9.076, 13.738], [-1.251, -14.473, 13.774], [-2.463, -10.125, 13.714], [-3.771, -5.827, 13.726], [1.917, -11.206, 13.722], [0.611, -6.862, 13.71], [-0.682, -2.529, 13.724], [-4.994, -20.196, 13.771], [-6.256, -15.84, 13.737], [-7.506, -11.541, 13.742], [-1.906, -16.964, 13.725], [-3.079, -12.642, 13.713], [-4.348, -8.318, 13.706], [1.244, -13.709, 13.743], [0.032, -9.359, 13.717], [-1.283, -5.044, 13.705], [-5.945, -14.632, 11.495], [-7.196, -10.296, 11.495], [-4.693, -18.967, 11.495], [-2.816, -11.38, 11.495], [-4.067, -7.045, 11.495], [-1.564, -15.715, 11.495], [0.313, -8.129, 11.495], [-0.939, -3.793, 11.495], [1.564, -12.464, 11.495], [-6.574, -17.175, 11.521], [-7.825, -12.84, 11.521], [-5.322, -21.51, 11.521], [-3.445, -13.924, 11.521], [-4.697, -9.588, 11.521], [-2.194, -18.259, 11.521], [-0.316, -10.672, 11.521], [-1.568, -6.337, 11.521], [0.935, -15.007, 11.521], [2.194, -9.921, 11.521], [0.942, -5.585, 11.521], [-0.309, -1.25, 11.521], [-4.064, -16.424, 11.521], [-5.315, -12.088, 11.521], [-6.567, -7.753, 11.521], [-0.935, -13.172, 11.521], [-2.186, -8.837, 11.521], [-3.438, -4.502, 11.521], [1.252, -4.335, 9.266], [0.0, 0.0, 9.266], [2.503, -8.671, 9.266], [-5.006, -10.838, 9.266], [-6.257, -6.503, 9.266], [-3.754, -15.174, 9.266], [-1.877, -7.587, 9.266], [-3.129, -3.252, 9.266], [-0.626, -11.922, 9.266], [0.622, -6.879, 9.231], [-0.629, -2.543, 9.231], [1.874, -11.214, 9.231], [-5.635, -13.382, 9.231], [-6.887, -9.046, 9.231], [-4.384, -17.717, 9.231], [-2.507, -10.13, 9.231], [-3.758, -5.795, 9.231], [-1.255, -14.465, 9.231], [0.004, -9.379, 9.231], [-1.248, -5.043, 9.231], [1.255, -13.714, 9.231], [-6.254, -15.882, 9.231], [-7.505, -11.546, 9.231], [-5.002, -20.217, 9.231], [-3.125, -12.63, 9.231], [-4.377, -8.295, 9.231], [-1.874, -16.965, 9.231], [-0.939, -3.793, 7.078], [1.564, -12.464, 7.078], [0.313, -8.129, 7.078], [-7.196, -10.296, 7.078], [-4.693, -18.967, 7.078], [-5.945, -14.632, 7.078], [-4.067, -7.045, 7.078], [-1.564, -15.715, 7.078], [-2.816, -11.38, 7.078], [-1.568, -6.337, 7.0], [0.935, -15.007, 7.0], [-0.316, -10.672, 7.0], [-7.825, -12.84, 7.0], [-5.322, -21.51, 7.0], [-6.574, -17.175, 7.0], [-4.697, -9.588, 7.0], [-2.194, -18.259, 7.0], [-3.445, -13.924, 7.0], [-2.186, -8.837, 7.0], [-3.438, -4.502, 7.0], [-0.935, -13.172, 7.0], [0.942, -5.585, 7.0], [-0.309, -1.25, 7.0], [2.194, -9.921, 7.0], [-5.315, -12.088, 7.0], [-6.567, -7.753, 7.0], [-4.064, -16.424, 7.0]]}, "structure_after_dft": {"cell_A": [[-9.386, -9.754, 0.0], [3.754, -13.006, 0.0], [0.0, 0.0, 26.792]], "symbols": ["Hf", "Se", "Se", "Hf", "Se", "Se", "Hf", "Se", "Se", "Hf", "Se", "Se", "Hf", "Se", "Se", "Hf", "Se", "Se", "Hf", "Se", "Se", "Hf", "Se", "Se", "Hf", "Se", "Se", "Hf", "Se", "Se", "Hf", "Se", "Se", "Hf", "Se", "Se", "Hf", "Se", "Se", "Mo", "Mo", "Mo", "Mo", "Mo", "Mo", "Mo", "Mo", "Mo", "Si", "Si", "Si", "Si", "Si", "Si", "Si", "Si", "Si", "Si", "Si", "Si", "Si", "Si", "Si", "Si", "Si", "Si", "Mo", "Mo", "Mo", "Mo", "Mo", "Mo", "Mo", "Mo", "Mo", "Si", "Si", "Si", "Si", "Si", "Si", "Si", "Si", "Si", "Si", "Si", "Si", "Si", "Si", "Si", "Si", "Si", "Si", "Mo", "Mo", "Mo", "Mo", "Mo", "Mo", "Mo", "Mo", "Mo", "Si", "Si", "Si", "Si", "Si", "Si", "Si", "Si", "Si", "Si", "Si", "Si", "Si", "Si", "Si", "Si", "Si", "Si", "Mo", "Mo", "Mo", "Mo", "Mo", "Mo", "Mo", "Mo", "Mo", "Si", "Si", "Si", "Si", "Si", "Si", "Si", "Si", "Si", "Si", "Si", "Si", "Si", "Si", "Si", "Si", "Si", "Si"], "positions_A": [[-3.609, -21.655, 18.285], [-3.512, -19.454, 19.765], [-1.853, -20.488, 16.514], [-5.431, -18.449, 18.266], [-5.512, -16.282, 19.805], [-3.64, -17.253, 16.685], [-7.297, -15.232, 18.128], [-7.374, -13.113, 19.8], [-5.39, -14.057, 16.734], [-1.684, -18.347, 18.107], [-1.648, -16.276, 19.784], [0.219, -17.179, 16.479], [-3.582, -15.155, 18.362], [-3.576, -12.949, 19.837], [-1.738, -14.13, 16.709], [-5.528, -11.921, 18.333], [-5.416, -9.677, 19.758], [-3.782, -10.852, 16.548], [0.194, -15.111, 18.245], [0.107, -12.949, 19.766], [2.09, -14.048, 16.685], [-1.798, -11.907, 18.149], [-1.763, -9.683, 19.566], [0.098, -10.987, 16.504], [-3.678, -8.623, 18.029], [-3.534, -6.467, 19.547], [-1.746, -7.58, 16.407], [2.031, -11.929, 18.261], [1.953, -9.716, 19.691], [3.941, -10.867, 16.693], [0.14, -8.729, 17.996], [0.135, -6.563, 19.541], [2.144, -7.713, 16.496], [-1.656, -5.373, 18.002], [-1.694, -3.337, 19.701], [0.323, -4.297, 16.49], [0.194, -2.154, 18.275], [0.148, 0.006, 19.83], [2.026, -1.089, 16.747], [-3.752, -15.18, 13.674], [-4.948, -10.843, 13.714], [-6.234, -6.545, 13.712], [-0.589, -11.882, 13.716], [-1.872, -7.583, 13.722], [-3.151, -3.296, 13.714], [2.481, -8.618, 13.715], [1.207, -4.329, 13.731], [-0.014, -0.003, 13.662], [-4.369, -17.758, 13.762], [-5.65, -13.39, 13.754], [-6.896, -9.083, 13.719], [-1.256, -14.485, 13.778], [-2.464, -10.137, 13.692], [-3.774, -5.832, 13.711], [1.917, -11.201, 13.702], [0.611, -6.864, 13.689], [-0.686, -2.533, 13.713], [-5.003, -20.181, 13.814], [-6.264, -15.838, 13.712], [-7.492, -11.529, 13.762], [-1.895, -16.97, 13.704], [-3.07, -12.643, 13.71], [-4.35, -8.313, 13.688], [1.254, -13.705, 13.758], [0.03, -9.347, 13.702], [-1.279, -5.036, 13.677], [-5.945, -14.632, 11.48], [-7.196, -10.296, 11.48], [-4.693, -18.967, 11.48], [-2.816, -11.38, 11.48], [-4.067, -7.045, 11.48], [-1.564, -15.715, 11.48], [0.313, -8.129, 11.48], [-0.939, -3.793, 11.48], [1.564, -12.464, 11.48], [-6.574, -17.175, 11.51], [-7.825, -12.84, 11.51], [-5.322, -21.51, 11.51], [-3.445, -13.924, 11.51], [-4.697, -9.588, 11.51], [-2.194, -18.259, 11.51], [-0.316, -10.672, 11.51], [-1.568, -6.337, 11.51], [0.935, -15.007, 11.51], [2.194, -9.921, 11.51], [0.942, -5.585, 11.51], [-0.309, -1.25, 11.51], [-4.064, -16.424, 11.51], [-5.315, -12.088, 11.51], [-6.567, -7.753, 11.51], [-0.935, -13.172, 11.51], [-2.186, -8.837, 11.51], [-3.438, -4.502, 11.51], [1.252, -4.335, 9.247], [0.0, 0.0, 9.247], [2.503, -8.671, 9.247], [-5.006, -10.838, 9.247], [-6.257, -6.503, 9.247], [-3.754, -15.174, 9.247], [-1.877, -7.587, 9.247], [-3.129, -3.252, 9.247], [-0.626, -11.922, 9.247], [0.622, -6.879, 9.211], [-0.629, -2.543, 9.211], [1.874, -11.214, 9.211], [-5.635, -13.382, 9.211], [-6.887, -9.046, 9.211], [-4.384, -17.717, 9.211], [-2.507, -10.13, 9.211], [-3.758, -5.795, 9.211], [-1.255, -14.465, 9.211], [0.004, -9.379, 9.211], [-1.248, -5.043, 9.211], [1.255, -13.714, 9.211], [-6.254, -15.882, 9.211], [-7.505, -11.546, 9.211], [-5.002, -20.217, 9.211], [-3.125, -12.63, 9.211], [-4.377, -8.295, 9.211], [-1.874, -16.965, 9.211], [-0.939, -3.793, 7.05], [1.564, -12.464, 7.05], [0.313, -8.129, 7.05], [-7.196, -10.296, 7.05], [-4.693, -18.967, 7.05], [-5.945, -14.632, 7.05], [-4.067, -7.045, 7.05], [-1.564, -15.715, 7.05], [-2.816, -11.38, 7.05], [-1.568, -6.337, 6.988], [0.935, -15.007, 6.988], [-0.316, -10.672, 6.988], [-7.825, -12.84, 6.988], [-5.322, -21.51, 6.988], [-6.574, -17.175, 6.988], [-4.697, -9.588, 6.988], [-2.194, -18.259, 6.988], [-3.445, -13.924, 6.988], [-2.186, -8.837, 6.988], [-3.438, -4.502, 6.988], [-0.935, -13.172, 6.988], [0.942, -5.585, 6.988], [-0.309, -1.25, 6.988], [2.194, -9.921, 6.988], [-5.315, -12.088, 6.988], [-6.567, -7.753, 6.988], [-4.064, -16.424, 6.988]]}}, {"contact_thickness": "5 planes", "contact_strains": [0.0007, -0.0018], "area_A2": 158.7, "weight": 0.5, "values": {"electron_barrier_eV": 0.221, "hole_barrier_eV": 0.916, "work_function_of_slab_underside_eV": 4.119, "vacuum_level_change_on_adding_sheet_eV": 0.721, "rigid_work_of_separation_J_per_m2": 0.738, "spacing_between_outer_planes_A": 2.845}, "largest_force_eV_per_A": 0.015, "structure_from_learned_potential": {"cell_A": [[-9.386, -9.754, 0.0], [3.754, -13.006, 0.0], [0.0, 0.0, 29.076]], "symbols": ["Hf", "Se", "Se", "Hf", "Se", "Se", "Hf", "Se", "Se", "Hf", "Se", "Se", "Hf", "Se", "Se", "Hf", "Se", "Se", "Hf", "Se", "Se", "Hf", "Se", "Se", "Hf", "Se", "Se", "Hf", "Se", "Se", "Hf", "Se", "Se", "Hf", "Se", "Se", "Hf", "Se", "Se", "Mo", "Mo", "Mo", "Mo", "Mo", "Mo", "Mo", "Mo", "Mo", "Si", "Si", "Si", "Si", "Si", "Si", "Si", "Si", "Si", "Si", "Si", "Si", "Si", "Si", "Si", "Si", "Si", "Si", "Mo", "Mo", "Mo", "Mo", "Mo", "Mo", "Mo", "Mo", "Mo", "Si", "Si", "Si", "Si", "Si", "Si", "Si", "Si", "Si", "Si", "Si", "Si", "Si", "Si", "Si", "Si", "Si", "Si", "Mo", "Mo", "Mo", "Mo", "Mo", "Mo", "Mo", "Mo", "Mo", "Si", "Si", "Si", "Si", "Si", "Si", "Si", "Si", "Si", "Si", "Si", "Si", "Si", "Si", "Si", "Si", "Si", "Si", "Mo", "Mo", "Mo", "Mo", "Mo", "Mo", "Mo", "Mo", "Mo", "Si", "Si", "Si", "Si", "Si", "Si", "Si", "Si", "Si", "Si", "Si", "Si", "Si", "Si", "Si", "Si", "Si", "Si", "Mo", "Mo", "Mo", "Mo", "Mo", "Mo", "Mo", "Mo", "Mo", "Si", "Si", "Si", "Si", "Si", "Si", "Si", "Si", "Si", "Si", "Si", "Si", "Si", "Si", "Si", "Si", "Si", "Si"], "positions_A": [[-9.469, -42.305, 20.364], [-9.448, -40.065, 21.782], [-7.55, -41.355, 18.741], [-11.35, -38.984, 20.254], [-11.199, -36.837, 21.787], [-9.39, -37.946, 18.65], [-13.132, -35.694, 20.374], [-13.1, -33.634, 22.054], [-11.196, -34.538, 18.747], [-7.51, -39.118, 20.264], [-7.523, -36.933, 21.787], [-5.534, -38.09, 18.742], [-9.316, -35.737, 20.258], [-9.368, -33.699, 21.958], [-7.359, -34.65, 18.733], [-11.257, -32.477, 20.523], [-11.341, -30.295, 22.014], [-9.364, -31.428, 18.95], [-5.574, -35.831, 20.365], [-5.652, -33.704, 22.011], [-3.685, -34.684, 18.935], [-7.491, -32.516, 20.503], [-7.512, -30.361, 22.076], [-5.675, -31.425, 18.952], [-9.392, -29.307, 20.506], [-9.474, -27.086, 21.959], [-7.512, -28.228, 18.954], [-3.813, -32.544, 20.51], [-3.695, -30.298, 21.951], [-2.054, -31.455, 18.734], [-5.663, -29.257, 20.506], [-5.546, -27.075, 22.021], [-3.877, -28.068, 18.736], [-7.472, -26.057, 20.523], [-7.558, -23.879, 22.047], [-5.682, -24.883, 18.938], [-5.632, -22.769, 20.575], [-5.636, -20.545, 22.043], [-3.779, -21.753, 18.933], [-3.755, -15.174, 15.994], [-5.039, -10.876, 15.989], [-6.226, -6.47, 15.993], [-0.67, -11.916, 15.995], [-1.874, -7.591, 15.932], [-3.143, -3.208, 15.992], [2.553, -8.681, 15.992], [1.265, -4.38, 15.99], [0.0, 0.003, 15.943], [-4.34, -17.712, 15.991], [-5.655, -13.41, 16.007], [-6.876, -9.052, 16.039], [-1.277, -14.442, 15.986], [-2.555, -10.115, 16.002], [-3.715, -5.789, 16.005], [1.86, -11.208, 16.022], [0.626, -6.918, 16.021], [-0.626, -2.564, 16.049], [-4.95, -20.231, 15.996], [-6.232, -15.901, 15.982], [-7.541, -11.549, 16.002], [-1.851, -16.938, 15.997], [-3.165, -12.629, 15.987], [-4.377, -8.286, 16.035], [1.254, -13.676, 16.014], [0.018, -9.381, 16.024], [-1.247, -5.021, 16.042], [-5.945, -14.632, 13.761], [-7.196, -10.296, 13.761], [-4.693, -18.967, 13.761], [-2.816, -11.38, 13.761], [-4.067, -7.045, 13.761], [-1.564, -15.715, 13.761], [0.313, -8.129, 13.761], [-0.939, -3.793, 13.761], [1.564, -12.464, 13.761], [-6.574, -17.175, 13.792], [-7.825, -12.84, 13.792], [-5.322, -21.51, 13.792], [-3.445, -13.924, 13.792], [-4.697, -9.588, 13.792], [-2.194, -18.259, 13.792], [-0.316, -10.672, 13.792], [-1.568, -6.337, 13.792], [0.935, -15.007, 13.792], [2.194, -9.921, 13.792], [0.942, -5.585, 13.792], [-0.309, -1.25, 13.792], [-4.064, -16.424, 13.792], [-5.315, -12.088, 13.792], [-6.567, -7.753, 13.792], [-0.935, -13.172, 13.792], [-2.186, -8.837, 13.792], [-3.438, -4.502, 13.792], [1.252, -4.335, 11.52], [0.0, 0.0, 11.52], [2.503, -8.671, 11.52], [-5.006, -10.838, 11.52], [-6.257, -6.503, 11.52], [-3.754, -15.174, 11.52], [-1.877, -7.587, 11.52], [-3.129, -3.252, 11.52], [-0.626, -11.922, 11.52], [0.622, -6.879, 11.512], [-0.629, -2.543, 11.512], [1.874, -11.214, 11.512], [-5.635, -13.382, 11.512], [-6.887, -9.046, 11.512], [-4.384, -17.717, 11.512], [-2.507, -10.13, 11.512], [-3.758, -5.795, 11.512], [-1.255, -14.465, 11.512], [0.004, -9.379, 11.512], [-1.248, -5.043, 11.512], [1.255, -13.714, 11.512], [-6.254, -15.882, 11.512], [-7.505, -11.546, 11.512], [-5.002, -20.217, 11.512], [-3.125, -12.63, 11.512], [-4.377, -8.295, 11.512], [-1.874, -16.965, 11.512], [-0.939, -3.793, 9.276], [1.564, -12.464, 9.276], [0.313, -8.129, 9.276], [-7.196, -10.296, 9.276], [-4.693, -18.967, 9.276], [-5.945, -14.632, 9.276], [-4.067, -7.045, 9.276], [-1.564, -15.715, 9.276], [-2.816, -11.38, 9.276], [-1.568, -6.337, 9.242], [0.935, -15.007, 9.242], [-0.316, -10.672, 9.242], [-7.825, -12.84, 9.242], [-5.322, -21.51, 9.242], [-6.574, -17.175, 9.242], [-4.697, -9.588, 9.242], [-2.194, -18.259, 9.242], [-3.445, -13.924, 9.242], [-2.186, -8.837, 9.242], [-3.438, -4.502, 9.242], [-0.935, -13.172, 9.242], [0.942, -5.585, 9.242], [-0.309, -1.25, 9.242], [2.194, -9.921, 9.242], [-5.315, -12.088, 9.242], [-6.567, -7.753, 9.242], [-4.064, -16.424, 9.242], [-3.129, -3.252, 7.088], [-0.626, -11.922, 7.088], [-1.877, -7.587, 7.088], [0.0, 0.0, 7.088], [2.503, -8.671, 7.088], [1.252, -4.335, 7.088], [-6.257, -6.503, 7.088], [-3.754, -15.174, 7.088], [-5.006, -10.838, 7.088], [-3.758, -5.795, 7.0], [-1.255, -14.465, 7.0], [-2.507, -10.13, 7.0], [-0.629, -2.543, 7.0], [1.874, -11.214, 7.0], [0.622, -6.879, 7.0], [-6.887, -9.046, 7.0], [-4.384, -17.717, 7.0], [-5.635, -13.382, 7.0], [-4.377, -8.295, 7.0], [-1.874, -16.965, 7.0], [-3.125, -12.63, 7.0], [-1.248, -5.043, 7.0], [1.255, -13.714, 7.0], [0.004, -9.379, 7.0], [-7.505, -11.546, 7.0], [-5.002, -20.217, 7.0], [-6.254, -15.882, 7.0]]}, "structure_after_dft": {"cell_A": [[-9.386, -9.754, 0.0], [3.754, -13.006, 0.0], [0.0, 0.0, 29.076]], "symbols": ["Hf", "Se", "Se", "Hf", "Se", "Se", "Hf", "Se", "Se", "Hf", "Se", "Se", "Hf", "Se", "Se", "Hf", "Se", "Se", "Hf", "Se", "Se", "Hf", "Se", "Se", "Hf", "Se", "Se", "Hf", "Se", "Se", "Hf", "Se", "Se", "Hf", "Se", "Se", "Hf", "Se", "Se", "Mo", "Mo", "Mo", "Mo", "Mo", "Mo", "Mo", "Mo", "Mo", "Si", "Si", "Si", "Si", "Si", "Si", "Si", "Si", "Si", "Si", "Si", "Si", "Si", "Si", "Si", "Si", "Si", "Si", "Mo", "Mo", "Mo", "Mo", "Mo", "Mo", "Mo", "Mo", "Mo", "Si", "Si", "Si", "Si", "Si", "Si", "Si", "Si", "Si", "Si", "Si", "Si", "Si", "Si", "Si", "Si", "Si", "Si", "Mo", "Mo", "Mo", "Mo", "Mo", "Mo", "Mo", "Mo", "Mo", "Si", "Si", "Si", "Si", "Si", "Si", "Si", "Si", "Si", "Si", "Si", "Si", "Si", "Si", "Si", "Si", "Si", "Si", "Mo", "Mo", "Mo", "Mo", "Mo", "Mo", "Mo", "Mo", "Mo", "Si", "Si", "Si", "Si", "Si", "Si", "Si", "Si", "Si", "Si", "Si", "Si", "Si", "Si", "Si", "Si", "Si", "Si", "Mo", "Mo", "Mo", "Mo", "Mo", "Mo", "Mo", "Mo", "Mo", "Si", "Si", "Si", "Si", "Si", "Si", "Si", "Si", "Si", "Si", "Si", "Si", "Si", "Si", "Si", "Si", "Si", "Si"], "positions_A": [[-9.484, -42.281, 20.371], [-9.441, -40.061, 21.796], [-7.564, -41.364, 18.743], [-11.341, -38.988, 20.262], [-11.209, -36.842, 21.793], [-9.394, -37.946, 18.662], [-13.106, -35.706, 20.35], [-13.096, -33.645, 22.042], [-11.191, -34.528, 18.741], [-7.519, -39.105, 20.249], [-7.539, -36.941, 21.805], [-5.517, -38.082, 18.756], [-9.323, -35.741, 20.263], [-9.379, -33.706, 21.971], [-7.343, -34.659, 18.758], [-11.251, -32.475, 20.523], [-11.343, -30.3, 22.018], [-9.367, -31.417, 18.954], [-5.59, -35.844, 20.397], [-5.664, -33.717, 22.062], [-3.693, -34.664, 18.99], [-7.494, -32.528, 20.539], [-7.524, -30.36, 22.087], [-5.677, -31.458, 18.989], [-9.401, -29.299, 20.524], [-9.477, -27.084, 21.953], [-7.49, -28.236, 18.948], [-3.832, -32.534, 20.571], [-3.698, -30.286, 21.985], [-2.088, -31.462, 18.762], [-5.654, -29.262, 20.532], [-5.546, -27.066, 22.016], [-3.886, -28.082, 18.747], [-7.471, -26.065, 20.527], [-7.555, -23.893, 22.065], [-5.69, -24.867, 18.941], [-5.641, -22.761, 20.614], [-5.626, -20.546, 22.073], [-3.794, -21.754, 18.954], [-3.756, -15.172, 15.99], [-5.039, -10.886, 15.983], [-6.227, -6.459, 15.993], [-0.678, -11.916, 15.999], [-1.885, -7.586, 15.934], [-3.156, -3.199, 15.984], [2.562, -8.676, 15.995], [1.27, -4.385, 15.99], [0.009, -0.001, 15.948], [-4.344, -17.723, 15.968], [-5.66, -13.415, 15.988], [-6.882, -9.058, 16.047], [-1.275, -14.444, 15.97], [-2.571, -10.114, 15.99], [-3.718, -5.784, 15.984], [1.854, -11.224, 16.043], [0.622, -6.923, 15.999], [-0.62, -2.58, 16.065], [-4.947, -20.229, 15.987], [-6.235, -15.901, 15.961], [-7.536, -11.558, 15.979], [-1.856, -16.934, 15.977], [-3.165, -12.626, 15.96], [-4.371, -8.282, 16.07], [1.245, -13.675, 15.991], [0.02, -9.365, 16.054], [-1.26, -5.008, 16.079], [-5.945, -14.632, 13.755], [-7.196, -10.296, 13.755], [-4.693, -18.967, 13.755], [-2.816, -11.38, 13.755], [-4.067, -7.045, 13.755], [-1.564, -15.715, 13.755], [0.313, -8.129, 13.755], [-0.939, -3.793, 13.755], [1.564, -12.464, 13.755], [-6.574, -17.175, 13.786], [-7.825, -12.84, 13.786], [-5.322, -21.51, 13.786], [-3.445, -13.924, 13.786], [-4.697, -9.588, 13.786], [-2.194, -18.259, 13.786], [-0.316, -10.672, 13.786], [-1.568, -6.337, 13.786], [0.935, -15.007, 13.786], [2.194, -9.921, 13.786], [0.942, -5.585, 13.786], [-0.309, -1.25, 13.786], [-4.064, -16.424, 13.786], [-5.315, -12.088, 13.786], [-6.567, -7.753, 13.786], [-0.935, -13.172, 13.786], [-2.186, -8.837, 13.786], [-3.438, -4.502, 13.786], [1.252, -4.335, 11.512], [0.0, 0.0, 11.512], [2.503, -8.671, 11.512], [-5.006, -10.838, 11.512], [-6.257, -6.503, 11.512], [-3.754, -15.174, 11.512], [-1.877, -7.587, 11.512], [-3.129, -3.252, 11.512], [-0.626, -11.922, 11.512], [0.622, -6.879, 11.508], [-0.629, -2.543, 11.508], [1.874, -11.214, 11.508], [-5.635, -13.382, 11.508], [-6.887, -9.046, 11.508], [-4.384, -17.717, 11.508], [-2.507, -10.13, 11.508], [-3.758, -5.795, 11.508], [-1.255, -14.465, 11.508], [0.004, -9.379, 11.508], [-1.248, -5.043, 11.508], [1.255, -13.714, 11.508], [-6.254, -15.882, 11.508], [-7.505, -11.546, 11.508], [-5.002, -20.217, 11.508], [-3.125, -12.63, 11.508], [-4.377, -8.295, 11.508], [-1.874, -16.965, 11.508], [-0.939, -3.793, 9.266], [1.564, -12.464, 9.266], [0.313, -8.129, 9.266], [-7.196, -10.296, 9.266], [-4.693, -18.967, 9.266], [-5.945, -14.632, 9.266], [-4.067, -7.045, 9.266], [-1.564, -15.715, 9.266], [-2.816, -11.38, 9.266], [-1.568, -6.337, 9.234], [0.935, -15.007, 9.234], [-0.316, -10.672, 9.234], [-7.825, -12.84, 9.234], [-5.322, -21.51, 9.234], [-6.574, -17.175, 9.234], [-4.697, -9.588, 9.234], [-2.194, -18.259, 9.234], [-3.445, -13.924, 9.234], [-2.186, -8.837, 9.234], [-3.438, -4.502, 9.234], [-0.935, -13.172, 9.234], [0.942, -5.585, 9.234], [-0.309, -1.25, 9.234], [2.194, -9.921, 9.234], [-5.315, -12.088, 9.234], [-6.567, -7.753, 9.234], [-4.064, -16.424, 9.234], [-3.129, -3.252, 7.076], [-0.626, -11.922, 7.076], [-1.877, -7.587, 7.076], [0.0, 0.0, 7.076], [2.503, -8.671, 7.076], [1.252, -4.335, 7.076], [-6.257, -6.503, 7.076], [-3.754, -15.174, 7.076], [-5.006, -10.838, 7.076], [-3.758, -5.795, 7.003], [-1.255, -14.465, 7.003], [-2.507, -10.13, 7.003], [-0.629, -2.543, 7.003], [1.874, -11.214, 7.003], [0.622, -6.879, 7.003], [-6.887, -9.046, 7.003], [-4.384, -17.717, 7.003], [-5.635, -13.382, 7.003], [-4.377, -8.295, 7.003], [-1.874, -16.965, 7.003], [-3.125, -12.63, 7.003], [-1.248, -5.043, 7.003], [1.255, -13.714, 7.003], [0.004, -9.379, 7.003], [-7.505, -11.546, 7.003], [-5.002, -20.217, 7.003], [-6.254, -15.882, 7.003]]}}], "notes_on_the_results": {"known_limit": "For monolayer HfSe₂ on MoSi₂(110), the barriers depend on where in the sheet its HSE06 edges are lined up. If r²SCAN+rVV10's potential is read at the face that is away from the contact, in place of the innermost atoms, the electron barrier is about 0.17 eV lower, and the hole barrier as much higher, which is 15% of the sheet's gap. Which reading is the better is untested here, so that is an uncertainty, and not a correction. Both come from the same runs of our DFT code, and differ because the contact doesn't shift the potential evenly through the sheet.", "notes": ["in the slab's own method the sheet's conduction edge lies at +0.05 eV from the Fermi level, so with 0.1 eV of smearing electrons enter that band and hold the Fermi level there; the electron barrier uses HSE06's edge with its spin–orbit shift, which lies at +0.17 eV from that one", "some of the sheet's atoms lie about a bond's length from the contact's, so mixed states may lie in its gap"]}, "run_times": ["starting structure from the learned potential PET-MAD, 2 runs (147 to 174 atoms): 61 to 73 s each on 16 vCPUs (Intel Xeon).", "r²SCAN+rVV10 relaxation in our DFT code, 2 runs (147 to 174 atoms): 649 to 876 s each on 60 vCPUs (AMD EPYC).", "r²SCAN+rVV10 single point in our DFT code, 2 runs (147 to 174 atoms): 218 to 353 s each on 60 vCPUs (AMD EPYC).", "r²SCAN+rVV10 single points on the whole and its two parts in our DFT code, 2 runs (147 to 174 atoms): 295 to 386 s each on 60 vCPUs (AMD EPYC)."]}